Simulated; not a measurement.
{"formula": "GdVO3", "space_group": "Pnma", "property": "magnetic ordering temperature, exchange couplings and magnons", "method": {"name": "r²SCAN+U (U = 1 eV on V) fit to collinear orders' energies, with a classical Monte Carlo", "program": "The DFT code and UppASD 6.0.2", "known_error": "On oxides and fluorides with a U it was mostly too low, and came within a quarter of the measured ordering temperature for 7 of 9 in our first test but only 1 of 11 in a second, where it gave 0.1 to 2 times the measured one, and it was far too high for a ferromagnetic iodide."}, "notes": ["The couplings are from the energies of collinear orders, with the relaxed crystal held. 25 runs were made, in cells of up to 40 atoms. The k-meshes have 48 to 90 points.", "In a ferrimagnet the Curie–Weiss temperature describes only the susceptibility far above the transition, and says little about the transition itself.", "The Curie–Weiss temperature is much rougher than an ordering temperature, and can have the wrong sign where couplings compete.", "A coupling's neighbours are the number of such pairs that an atom of its first site has, on average.", "With a U the couplings and magnons may still be too strong. Classical spins order too low, which can hide that in the temperature.", "The remaining notes are on the crystal's structure and ground state.", "In our tests on oxides, the gap in r²SCAN with a U missed measured ones by 0.5 eV on average, and was about as often too wide as too narrow.", "r²SCAN+U can choose the wrong magnetic order, or give one to a crystal that really has none."], "caution": "Some of these results are doubtful; see the notes after them.", "values": {"curie_temperature_K": 48, "mean_field_temperature_K": 69, "curie_weiss_temperature_K": -37, "model_keeps_the_order": true, "magnon_bandwidth_meV": 31, "spin_wave_stiffness_meV_Å2": 22, "exchange_stiffness_pJ_per_m": 0.76, "mean_spins_with_what_they_induce_μB": {"Gd": 7.0, "V": 2.0}, "chief_couplings": [{"pair": "Gd–V", "distance_Å": 3.11, "neighbours": 2, "spins": "opposed", "J_meV": -3.28}, {"pair": "Gd–V", "distance_Å": 3.22, "neighbours": 2, "spins": "opposed", "J_meV": -3.94}, {"pair": "Gd–V", "distance_Å": 3.37, "neighbours": 2, "spins": "opposed", "J_meV": -0.81}, {"pair": "Gd–V", "distance_Å": 3.75, "neighbours": 2, "spins": "opposed", "J_meV": -0.41}, {"pair": "Gd–Gd", "distance_Å": 3.78, "neighbours": 2, "spins": "parallel", "J_meV": -0.4}, {"pair": "V–V", "distance_Å": 3.8, "neighbours": 2, "spins": "parallel", "J_meV": -1.54}, {"pair": "V–V", "distance_Å": 3.9, "neighbours": 4, "spins": "parallel", "J_meV": 1.29}, {"pair": "V–V", "distance_Å": 5.44, "neighbours": 8, "spins": "parallel", "J_meV": 0.25}, {"pair": "V–V", "distance_Å": 5.7, "neighbours": 2, "spins": "parallel", "J_meV": -0.87}]}, "measured": ["The measured magnetic order of its V atoms is antiferromagnetic, at 1.8 K, by magnetometry, on a single crystal (Tung, arXiv:cond-mat/0601066, 2006).", "The measured Néel temperature of its V atoms is 118 K, from the heat capacity, on a single crystal (Tung, arXiv:cond-mat/0601066, 2006).", "A real order can be non-collinear, or repeat over a longer distance than any of the few arrangements that are calculated.", "Measured: Curie-Weiss temperature -40 K."], "structure": {"cell": {"a": 5.702, "b": 7.59, "c": 5.33}, "sites": [["Gd", "4c", 0.0676, 0.25, 0.4821], ["V", "4a", 0, 0, 0], ["O", "4c", 0.4625, 0.25, 0.6054], ["O", "8d", 0.1918, 0.5531, 0.6988]], "relaxed_in": "r²SCAN+U (U = 1 eV on V)", "starting_structure": "a calculated one from the Materials Project"}, "ground_state": {"method": "r²SCAN+U", "program": "dft", "energy_above_hull_meV_per_atom": 0, "magnetic_order": "ferrimagnetic"}, "notes_on_the_results": {"notes": ["They are fitted to E = −Σ J e·e over pairs of unit vectors, so a positive J favours parallel spins. There are 16 couplings, out to 5.7 Å, which take in those of longer bonds. Of the couplings, 6 are too small to tell from none, and taken as none. The fit misses the energies by 0.23 meV per spin, where those energies span 17 meV per spin. So large a misfit could hide weak couplings that matter, so the results are rough.", "All of one atom's couplings add up to: Gd +16.1, V +19.2 meV. In such a sum each counts as positive where it favours this order. In the model, parallel spins lie 17 meV per spin above this order, with the structure held.", "In the model this order is stable against every small turn, so no spiral, canting or other order lies lower.", "The magnons are from linear spin-wave theory without anisotropy. Their stiffness is the geometric mean of three principal values that run from 17 to 30 meV Å².", "With the same couplings, quantum spins that all had one S would have mean-field and Curie–Weiss temperatures (S + 1)/S times as large as these classical ones. But the model's moments differ in size, and if the real spins do too, no such factor holds."]}, "run_times": {"this_property": ["r²SCAN+U single point, 2 runs (20 atoms, 90 k-points, spin-polarised): 2.3 to 2.9 min each on 4 vCPUs (Intel Xeon).", "r²SCAN+U single point, 23 runs (spin-polarised): from 24 s (20 atoms, 90 k-points) to 3.3 min (40 atoms, 54 k-points) on 16 vCPUs, summing to 36 min.", "UppASD, classical Heisenberg Monte Carlo temperature scan with the model's ground state and spin waves (8 spins and 68 couplings per cell, supercells of some thousands of spins): 41 s on 16 vCPUs (AMD EPYC).", "Together these used 10 vCPU-hours."]}}